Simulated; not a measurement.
{"series": "N in place of As at the dislocations of AlAs", "what_changes": "the dislocation", "about": "These values are gathered from the members' own records, and the series may have further members that aren't given here. A pair of members is compared in the methods that have both. The methods disagree on it if two put it in opposite orders, each by more than any stated margin, and it's otherwise too close to tell if one is within that margin. Signs are counted likewise. A percentage is null where the mean size is within the margin. Agreement between methods doesn't show that they're right.", "quantities": [{"quantity": "the binding energy at the best place found, with the Fermi level at mid-gap unless a note says otherwise, in eV (positive for attraction)", "methods_and_checks": ["Plane-wave PAW DFT, on periodic arrays of dislocations 1 to 4 nm apart. r²SCAN relaxed the structures, and the other methods are single points. This kind of calculation missed its small check against measurements. In Si, r²SCAN binds neutral O 44% and neutral B 90% more strongly than measured, and neutral Au 53% more weakly, though measurements average over sites. A weaker check of sites, mostly against images of nitride alloys, passed with 9 of 10: in eight cases in GaN, AlN and diamond (four from one experiment) r²SCAN puts the solute on the observed side of the core, as its size alone would, and in GaN it picks the dislocation that gathers more Al, but not the one that gathers more Mg. Binding energies in other hosts, and the charge levels, are unchecked."], "members": [{"member": "90° Shockley partial (Al core; double period)", "r²SCAN": 0.8, "HSE06": 0.81, "dielectric-dependent r²SCAN hybrid": 0.83}, {"member": "90° Shockley partial (As core; double period)", "note": "Its record lists doubts."}, {"member": "30° Shockley partial (Al core)", "r²SCAN": 0.68, "HSE06": 0.69, "dielectric-dependent r²SCAN hybrid": 0.71}, {"member": "30° Shockley partial (As core)", "note": "Its charge is −2 at the core and 0 in the perfect crystal. Its record lists doubts."}, {"member": "perfect 60° dislocation (Al core)", "r²SCAN": 1.19, "HSE06": 1.18, "dielectric-dependent r²SCAN hybrid": 1.21}, {"member": "perfect 60° dislocation (As core)", "r²SCAN": 1.33, "HSE06": 1.33, "dielectric-dependent r²SCAN hybrid": 1.38}]}]}